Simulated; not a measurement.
{"film": "amorphous In–Ga–Zn oxide (In:Ga:Zn = 1:3:6)", "defect": "one H in an oxygen vacancy", "method": "Plane-wave PAW DFT in VASP 6.6.1, with the potentials In_d, Ga_d_GW, Zn, O and H, at 450 eV, in a periodic amorphous cell of about 72 metal atoms, made self-consistent at the one k-point (¼, ¼, ¼). Each run begins with a rough one in PBEsol, which in a charged cell gives a BRMIX warning, as it starts from neutral atoms. Every run is a single point at a structure that r²SCAN relaxed in our DFT code, in a cell that a learned potential had quenched. A defect's structure is a minimum from a search about one site. It needn't be the lowest there, nor its charge the stable one. The cell has one defect for about 100 O, and a uniform background cancels any charge. Its O are matched to the perfect film's by the least movement, which also names any vacant site, and a distance from the defect is from the nearest of that site and its H. r²SCAN and LAK are meta-GGAs, and HSE06 is a screened hybrid. A quadrupole coupling, as NMR sees it, is C_Q = eQV_zz/h, where V_zz is the largest principal value in size of the electric field gradient at the nucleus, with the atoms at rest and no spin. η is that tensor's asymmetry, from 0 to 1, and near 1 the sign of C_Q means little. Q is 2.85783 for ²H, −25.58 for ¹⁷O, 772 for ¹¹⁵In, 107 for ⁷¹Ga and 122 for ⁶⁷Zn, in mb (Pyykkö, Mol. Phys. 116, 1328, 2018), the last good to 8%. The cores are frozen, so their polarisation is left out. The atoms described are any H, any hydroxyl's O, the nearest metal to any H on metal and, where electrons are trapped, the nearby metal or pair of metals whose spheres gain most s electrons in r²SCAN. Beside an H, those must also match the metals that hold the electrons in our DFT code. If that leaves no O or no metal, the most changed one is added, which is that within 4 Å whose 1s level the defect moves most, up or down. In, Ga and Zn count as bonded to O within 2.65, 2.35 and 2.5 Å, and to H within 2.45, 2.2 and 2.25, and H to O within 1.3.", "film's_making": "The film is modelled by 8 cubic, periodic and stoichiometric cells of 154 atoms, with no surface and no hydrogen of their own. A learned potential cooled each from a melt, at 10 K/ps from 1,900 to 700 K, at no pressure. r²SCAN relaxed the cells to zero pressure, though a cube keeps a shear stress of about 1 GPa, and aged them: it put a vacancy (neutral, and +2) or a proton at each O, or a hydride beside each metal atom, relaxed, undid that and relaxed again, and kept any form that was over 0.04 eV lower with no O–O or metal–metal bond. A wider search can still find lower ones. A sputtered or ALD film isn't made so, and its structure may differ.", "known_errors": "Against PySCF's r²SCAN with all electrons in 11 small molecules, the gradients at In, Ga and Zn were on average 10 to 12% too small with the usual potentials, and 2 to 4% with semicore ones, which free the next s and p shells. With either they were about 4% too small at O, and 3% too large at H. In four cells of amorphous InGaZnO₄, semicore potentials raised In's by 10%, Ga's by 9% and Zn's by 4%. No value here is corrected for that. In five defects' cells with the usual potentials, a cutoff of 600 eV or four k-points moved an element's in r²SCAN by under 1% on average. No larger cell was tried, and no second code has repeated a film.", "lab_check": "Against seven measured couplings of Zn, Ga and O in crystalline oxides and hydroxides, r²SCAN's median miss was 20%, which misses our bar of 15%, LAK's 20% and HSE06's 18%. r²SCAN's were 20 to 26% too small at three Ga, 43% at the one Zn, and up to 17% too large at three O. With semicore potentials, which we tried afterwards, its median miss was 18%. We found none at In or H, or in a film.", "series": "Quadrupole couplings: single H atoms in oxygen vacancies in amorphous In–Ga–Zn oxide (In:Ga:Zn = 1:3:6)", "cell": {"name": "cell 5, site 106, from a later search", "atoms_with_no_defect": "In7 Ga21 Zn42 O84", "side_Å": 12.36, "film's_density_g/cm³": 5.44}, "charge": "−1", "hydrogen_is": "H on metal", "metals_about_the_vacant_site_in_the_perfect_film": "GaZn3", "atoms_within_4_Å_of_the_defect_or_described_below,_by_their_numbers_in_this_cell,_xyz_in_Å": "the vacant site: -1.72 1.32 -0.84; H 153: 0.00 0.00 0.00; Ga 24: -2.90 1.90 -1.49; Zn 28: -1.53 -0.32 -0.74; Zn 29: -1.44 1.89 0.74; In 3: 1.58 0.98 -0.26; O 92: -2.12 -1.04 0.98; O 110: 0.29 2.66 0.05; O 118: -1.87 2.91 -2.89; Zn 67: -0.34 3.36 -1.72; O 103: -0.43 -1.98 -1.75; O 86: 1.30 0.53 -2.34; O 91: 2.78 -0.77 0.12; O 114: -3.96 3.21 -0.64; O 93: -2.84 -1.04 -2.24; O 143: 2.00 1.04 1.94; O 102: 0.48 -1.50 2.56; O 147: -4.20 1.08 -2.55; Zn 56: 0.49 0.40 3.01; Ga 17: 0.97 -1.23 -2.66; Zn 39: 1.98 -2.07 1.42; O 126: -1.31 1.17 2.70; Zn 52: -1.11 -2.51 1.79; O 129: -1.85 3.61 1.75; Zn 51: -2.85 4.45 0.30; Ga 11: -2.67 -0.07 2.42; O 79: -1.08 4.92 -0.67; O 111: -4.14 0.96 1.89; Zn 44: 0.70 -3.59 -1.17; Zn 30: -4.82 -0.68 -2.10; O 122: 1.18 -3.68 0.71; O 144: 2.23 -2.48 -2.11; O 96: 3.27 2.13 -0.80", "about_this_form": ["Its H is bonded as at charge +1, and metals nearby trap the two further electrons. Except in Ga-rich films with no In, such forms nearly always lie over their site's form at +1 in HSE06, even with the Fermi level at the conduction edge."], "nuclei": [{"nucleus": "²H of atom 153", "is": "an H on metal", "neighbours_(and_how_many_O_each_metal_has)": "Zn at 1.73 Å (3 O), In at 1.88 Å (5 O); nearest O at 2.55 and 2.67 Å", "C_Q_MHz": {"r²SCAN": 0.063, "LAK": 0.065, "HSE06": 0.065}, "η": {"r²SCAN": 0.1, "LAK": 0.09, "HSE06": 0.1}}, {"nucleus": "¹⁷O of atom 86", "is": "the most changed O within 4 Å", "neighbours_(and_how_many_O_each_metal_has)": "Ga at 1.82 Å (4 O), Zn at 1.92 Å (4 O), In at 2.15 Å (5 O)", "from_the_defect_Å": 2.73, "in_the_perfect_film": "Ga at 1.84 Å (4 O), Zn at 1.96 Å (4 O), In at 2.12 Å (5 O)", "moved_from_there_Å": 0.2, "in_the_perfect_film_in_r²SCAN": {"C_Q_MHz": 4.95, "η": 0.41}, "C_Q_MHz": {"r²SCAN": 4.42, "LAK": 4.07, "HSE06": 4.62}, "η": {"r²SCAN": 0.21, "LAK": 0.23, "HSE06": 0.22}}, {"nucleus": "⁶⁷Zn of atom 28", "is": "the nearest metal to an H on metal", "neighbours": "O at 1.95, 2.11 and 2.23 Å; H at 1.73 Å; nearest metal Zn at 2.67 Å", "from_the_defect_Å": 1.66, "in_the_perfect_film": "O at 1.93, 1.94, 2.01 and 2.02 Å; nearest metal In at 3.07 Å", "moved_from_there_Å": 0.38, "in_the_perfect_film_in_r²SCAN": {"C_Q_MHz": 26.3, "η": 0.34}, "C_Q_MHz": {"r²SCAN": -8.8, "LAK": -8.9, "HSE06": -8.7}, "η": {"r²SCAN": 0.73, "LAK": 0.64, "HSE06": 0.69}}, {"nucleus": "⁷¹Ga of atom 24", "is": "a metal with a share of the trapped electrons", "neighbours": "O at 1.87, 1.89 and 2.01 Å; nearest metal Zn at 2.66 Å", "from_the_defect_Å": 1.46, "in_the_perfect_film": "O at 1.83, 1.83, 1.85 and 1.91 Å; nearest metal Zn at 2.87 Å", "moved_from_there_Å": 0.42, "s_electrons_gained_in_r²SCAN": 0.1, "in_the_perfect_film_in_r²SCAN": {"C_Q_MHz": 11.1, "η": 0.63}, "C_Q_MHz": {"r²SCAN": -20.5, "LAK": -21.9, "HSE06": -21.5}, "η": {"r²SCAN": 0.72, "LAK": 0.67, "HSE06": 0.69}}], "other_atoms_within_4_Å": {"columns": "the atom (and its neighbours), its distance from the defect in Å, C_Q in MHz in the perfect film in r²SCAN, the same here in r²SCAN, LAK and HSE06, and η here in r²SCAN", "rows": ["Zn 29 (3 O, was 4 O) 1.70 -21.2 12.8 13.3 13.2 0.71", "In 3 (5 O and 1 H, was 5 O) 1.88 -150 -103 -104 -105 0.81", "O 92 (GaZn2) 2.55 4.91 4.94 4.77 5.06 0.82", "O 110 (In2Zn2) 2.58 -3.13 -1.53 -1.45 -1.65 0.36", "O 118 (GaZn3) 2.59 -1.94 -2.53 -2.38 -2.59 0.35", "Zn 67 (4 O, was 5 O) 2.61 12.2 16.8 17.2 17.1 0.39", "O 103 (InGaZn2) 2.68 3.28 2.89 -2.75 -3.03 0.99", "O 91 (InGaZn2) 2.89 -2.96 2.45 2.31 2.57 0.88", "O 114 (Ga2Zn) 2.94 4.39 4.52 4.18 4.68 0.53", "O 93 (InGaZn2) 2.97 -3.12 -3.22 -3.19 -3.26 0.84", "O 143 (InZn3) 2.98 -1.16 1.26 1.23 1.24 0.65", "O 102 (Zn4) 3.01 -1.64 -1.45 -1.41 -1.46 0.37", "O 147 (Ga2Zn) 3.02 4.74 4.62 4.34 4.79 0.48", "Zn 56 (4 O) 3.08 -9.9 8.8 9.0 9.0 0.66", "Ga 17 (4 O) 3.08 14.1 -16.2 -16.2 -17.1 0.76", "Zn 39 (4 O) 3.20 -18.4 -17.2 -17.4 -18.0 0.77", "O 126 (GaZn3) 3.22 -1.85 -2.06 -1.95 -2.18 0.22", "Zn 52 (4 O, was 5 O) 3.28 32.4 46.2 47.2 46.2 0.12", "O 129 (InZn3) 3.46 -1.81 -2.14 -2.04 -2.14 0.35", "Zn 51 (4 O) 3.51 22.2 23.1 23.5 23.6 0.23", "Ga 11 (4 O) 3.60 -15.9 -11.8 -11.8 -12.3 0.80", "O 79 (InZn3) 3.65 -2.19 -2.31 -2.21 -2.38 0.06", "O 111 (Ga2Zn) 3.66 4.83 4.59 4.34 4.71 0.52", "Zn 44 (5 O) 3.84 6.0 -6.9 -7.0 -7.4 0.41", "Zn 30 (4 O) 3.90 13.1 20.4 20.8 20.8 0.51", "O 122 (GaZn2, was GaZn3) 3.93 -2.63 4.12 3.79 4.30 0.71", "O 144 (Ga2Zn) 3.95 4.72 4.50 4.29 4.61 0.66", "O 96 (InGaZn) 3.98 3.38 3.80 3.57 3.95 0.14"]}, "run_times": ["r²SCAN ground state, with core levels and field gradients, in VASP, 2 runs (154 atoms): 391 to 549 s each on 16 vCPUs (AMD EPYC).", "LAK ground state, with core levels and field gradients, in VASP (154 atoms): 665 s on 16 vCPUs (AMD EPYC).", "HSE06 ground state, with core levels and field gradients, in VASP (154 atoms): 3,150 s on 16 vCPUs (Intel Xeon)."]}